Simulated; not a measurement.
{"formula": "MoS2", "space_group": "P6_3/mmc", "property": "point defect", "of": {"defect": "Rh on Mo's site"}, "method": {"name": "HSE06 supercell at one k-point, with the atoms relaxed from where r²SCAN+rVV10 left them after a search in PBEsol, and corrected for its size, with r²SCAN+rVV10's changes of energy in a larger supercell of 114 atoms", "program": "VASP 6.6.1, with our DFT code for the band gap and the permittivities, and pydefect 0.10.1 for the correction", "known_error": "Twelve levels of V to Ni in five semiconductors, none an oxide or halide, lay 0.2 eV too near the valence band on average and up to 0.75; those tests had no larger supercell, no relaxation in the hybrid and no 4d or 5d guest. This method failed a later check on impurities of many sorts, though it would have passed without the cases in Ge. It missed 11 of 52 measured levels, and we allowed at most a fifth. With each missed one put at a band edge, it was off by 17% of the gap on average, and a guess of mid-gap by 24%. That leaves out 54 more, which it hadn't settled or hadn't been run for. Of the 33 in hosts other than Ge it missed 2, and was off by 9%, against that guess's 24%."}, "notes": ["Charges from +1 to −3 were calculated, in a supercell of 54 atoms whose images lie 9.5 Å apart. There, at one mean-value k-point, away from Γ, VASP relaxed 25 defect structures with PBEsol, and then, with r²SCAN+rVV10, the best at each charge that the defect held. A relaxation stops, often at its first step in the second functional, once it is predicted to gain under 4 meV more in the first or 8 meV in the second, and that gain is counted. One that runs out of steps may have up to 50 meV left. The size correction (after Kumagai and Oba) uses a static permittivity of 5.8 to 14.8 by axis.", "Each charge's spin was chosen at a k-point that splits degenerate levels, and in PBEsol unless another came close there, so a higher one may be the true one. Only the nearest neighbours are listed, so longer bonds may be left out."], "caution": "Some of these results are doubtful; see the notes after them.", "structure": {"cell": {"a": 3.173, "c": 12.435}, "sites": [["Mo", "2c", "1/3", "2/3", 0.25], ["S", "4f", "1/3", "2/3", 0.6249]], "relaxed_in": "r²SCAN+rVV10", "starting_structure": "a measured one from the Crystallography Open Database"}, "values": {"host_band_gap_eV": 1.45, "stable_charges": [1, 0, -1], "transition_levels": [{"charges": "+1/0", "above_valence_band_eV": 0.31, "below_conduction_band_eV": 1.14}, {"charges": "0/-1", "above_valence_band_eV": 0.71, "below_conduction_band_eV": 0.74}], "capture_of_a_carrier": {"charge_before": 0, "captures": "electron", "zero_phonon_line_eV": 0.74, "relaxation_energy_eV": 0.13, "mean_phonon_energy_meV": 23, "huang_rhys_factor": 5.6, "classical_barrier_to_nonradiative_capture_eV": 0.7, "emission_peak_if_radiative_eV": 0.61, "emission_width_at_300_K_eV": 0.2}}, "ground_state": {"method": "r²SCAN+rVV10", "program": "our DFT code", "energy_above_hull_meV_per_atom": 0, "magnetic_order": "none"}, "notes_on_the_results": {"notes": ["VASP then relaxed the perfect cell and five of the defect's structures in HSE06, on the same lattice but without dispersion forces. The perfect cell's atoms moved by up to 0.02 Å, which gained 0.19 eV, and the defect's structures were given the same moves beforehand. The valence-band top is the perfect cell's highest level, moved by r²SCAN's step from its k-point to the true top. The gap of 1.45 eV is HSE06's by our DFT code on r²SCAN's structure, less the 0.02 eV by which relaxing narrowed it at the cell's k-point.", "With r²SCAN+rVV10, VASP also relaxed the states that are stable or nearly so in a larger supercell, of 114 atoms whose images lie 13.8 Å apart, and corrected them likewise. That changed their energies by +0.20 eV at +1, +0.16 eV at 0, +0.14 eV at −1, +0.08 eV at −2 and +0.28 eV at −3. HSE06 wasn't run in that cell, and its energies at those charges are given the same changes.", "As the Fermi level rises through the gap, the defect's charge goes from +1 to 0, then −1. (+1/0) lies 0.31 eV above the valence-band top and 1.14 eV below the conduction-band bottom. (0/−1) lies 0.71 eV above the valence-band top and 0.74 eV below the conduction-band bottom.", "Counting from the valence-band top, the study from r²SCAN+rVV10's energies, in HSE06's gap of 1.47 eV on r²SCAN's structure, has (+1/0) at 0.35 eV; (0/−1) at 0.77 eV; (−1/−2) at 1.41 eV.", "At a charge of −1, it has 5 S at 2.27 to 2.42 Å, where Mo had 6 S at 2.39 Å (of which 1 S is now 3.21 Å away), and lies 0.5 Å off the site. At a charge of 0, with one unpaired electron and 60% of the atoms' spin on two Mo, it has 5 S at 2.26 to 2.40 Å, where Mo had 6 S at 2.39 Å (of which 1 S is now 3.19 Å away), and lies 0.5 Å off the site. At a charge of +1, it has 6 S at 2.32 to 2.38 Å, where Mo had 6 S at 2.39 Å, and lies 0.3 Å off the site.", "The defect's own relaxation in HSE06 gained 0.01 eV at +1, 0.01 eV at 0, 0.01 eV at −1, 0.01 eV at −2 and 0.01 eV at −3.", "At a charge of 0 the defect can capture an electron from the conduction-band bottom, which frees 0.74 eV. The atoms then move, by 1.9 amu^½ Å in mass-weighted distance, and give 0.13 eV to phonons, so the emission peaks at 0.61 eV. By the forces that set off that motion, the phonons' mean energy is 23 meV, and so the Huang–Rhys factor is 5.6. That makes the band 0.13 eV wide at half its height in the cold, and 0.20 eV at 300 K. The two states' parabolas cross 0.70 eV up, which is the classical barrier to capture without light. Any error in HSE06's gap passes into these energies. Stiff modes rule the phonons' mean energy, so the Huang–Rhys factor is a lower bound. This isn't the light of a transition within Rh's own d or f shells, which wasn't calculated. In our one test, HSE06 put the emission of C in GaN 0.6 eV too low.", "Where Rh has a partly filled d or f shell, its levels are less sure, since its starting structures and spins come from semilocal functionals, and a hybrid too can misplace such a shell. Not every starting structure settled in the search for a distortion that traps a hole at a charge of −3, so a lower state at a charge of −2 may have been missed.", "In r²SCAN another spin lay about as low at a charge of +1. The hybrid may not have been run with that spin, so such a charge may be more stable than it seems here.", "The functionals r²SCAN+rVV10 and HSE06 agree that this defect can turn positive (a donor level) or negative (an acceptor level), but not on its charges: in r²SCAN+rVV10 it is stable at a charge of +1, 0, −1 and −2; in HSE06 at +1, 0 and −1. A level counts here however deep it is, and needn't dope the crystal. Of the levels that can be compared, (+1/0) differs most: r²SCAN+rVV10 and HSE06 put it 24% and 21% of the way up their gaps, and differ by 3% of the gap. These results aren't independent: the hybrid starts from r²SCAN+rVV10's structures and spins and tries no other charge, and r²SCAN+rVV10 takes HSE06's band edges. The defect wasn't calculated in DD-RSH-CAM.", "Across a series of dopants on Mo's site in this crystal, r²SCAN+rVV10, HSE06 and DD-RSH-CAM agree on the trend of the levels that all three give as values. Among 20 dopants, 224 pairs of those levels have the same charges and lie at least 5% of the gap apart in some functional, and all three put 224 of these pairs in the same order. That leaves out any level that one of them doesn't settle, on which they may agree less. On whether a dopant can turn positive, negative, both or neither anywhere in the gap, they agree for 19 of the 20 whose stable charges all three give.", "The remaining notes are on the crystal's structure and ground state.", "At its size, the gap in r²SCAN+rVV10 is typically 20 to 40% too narrow, by our tests, and can be under half the real one."]}, "run_times": {"this_property": ["Our DFT code, r²SCAN single point, 2 runs (6 atoms): 4 s (98 k-points) and 9 s (432 k-points) on 4 vCPUs (Intel Xeon).", "Our DFT code, r²SCAN single point with band energies, 4 runs (6 atoms): from 7 s (98 k-points, bands at 8 k-points) to 11 s (98 k-points, bands at 79 k-points) on 4 vCPUs (Intel Xeon), summing to 34 s.", "Our DFT code, HSE06 single point with band energies (6 atoms, 243 k-points, bands at 4 k-points): 47 s on 16 vCPUs (Intel Xeon).", "Our DFT code, r²SCAN DFPT Γ-point phonons, permittivity and Born charges with their ground state (6 atoms, 243 k-points, further k-points of its own for the field's response): 12 s on 16 vCPUs (Intel Xeon).", "pydefect, finite-size charge corrections, 37 runs: 2 to 3 s each on 4 vCPUs, summing to 86 s.", "Its runs, timed or not, include those on the perfect crystal, and the semilocal search for the defect's structures."]}}